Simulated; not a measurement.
{"formula": "Zr2Ni6Ga", "space_group": "P-3m1", "property": "optical response and colour of a metal", "method": {"name": "r²SCAN", "program": "dft", "known_error": "In our tests on 21 metals, its reflectance near 633 nm missed the measured one by 4 percentage points in the median, but by 19 to 28 in copper, TiN and AuAl₂, and in an earlier test by 38 in VN."}, "notes": ["The spectrum is that of independent particles, without local fields or spin–orbit coupling. The free electrons' damping isn't calculated, but taken as 0.1 eV. The transitions between bands are smeared by 0.1 eV, and their lifetimes, which would smooth peaks and dips, are left out.", "A reflectance is a flat surface's at normal incidence, and the colour is that of its mirror reflection in daylight. They and ε are means over polarisations. The film is free-standing and has that mean ε, and the sunlight is AM1.5G. The sphere is far smaller than the wavelength, and a value for a range is a mean over photon energy.", "The lowest plasmon is taken as the first energy at which ε₁ rises through zero with an ε₂ under 2, or under 5 if that zero is sharp. The strongest peak of energy loss can lie far higher. Over 8 eV ε₁ often grazes zero, so the plasmon can be many eV wide, and another zero could have counted. Its energy hasn't been tested against measurement."], "structure": {"cell": {"a": 5.045, "c": 5.428}, "sites": [["Zr", "2d", "1/3", "2/3", 0.1636], ["Ni", "6i", 0.1756, 0.8244, 0.6703], ["Ga", "1a", 0, 0, 0]], "relaxed_in": "r²SCAN", "starting_structure": "a calculated one from the Alexandria database"}, "values": {"unscreened_plasma_energy_of_free_electrons_eV": 3.54, "least_unscreened_plasma_energy_over_polarisations_eV": 3.16, "polarisation_of_plasmon_and_onset": "along c", "lowest_plasmon_eV": 14.91, "interband_onset_eV": null, "reflectance_percent": {"450 nm": 55, "550 nm": 61, "633 nm": 61, "650 nm": 62}, "permittivity_at_633_nm": {"ε1": -4.2, "ε2": 26}, "interband_ε2": {"0.5 eV": 77, "0.75 eV": 55, "1 eV": 40, "1.25 eV": 35, "1.5 eV": 35, "2 eV": 25, "3 eV": 15, "5 eV": 8.2}, "plasmonic_quality_−ε1/ε2_at_633_nm": 0.17, "colour_CIELAB": {"L*": 82, "a*": -2, "b*": 5, "C*": 5}, "sunlight_absorbed_by_an_opaque_piece_percent": 38, "daylight_through_a_10_nm_film_percent": 19, "width_of_hyperbolic_range_eV": 0.0, "absorption_of_a_small_sphere_in_water_um2_per_um3": {"400 to 700 nm": 14, "700 to 1350 nm": 4.0}, "mean_interband_ε2_from_800_to_2500_nm": 45}, "ground_state": {"method": "r²SCAN", "program": "dft", "energy_above_hull_meV_per_atom": 68, "magnetic_order": "none"}, "notes_on_the_results": {"notes": ["The free electrons' plasma energy is 3.54 eV (3.2 across c and 4.2 along c). The plasmon is given for light polarised along c, where the crystal conducts best. With the transitions between bands, the lowest plasmon lies at 14.91 eV, where that polarisation's ε₁ rises through zero and ε₂, with the free electrons' part, is 1.0.", "For light polarised along c, the ε₂ of the transitions between bands is already over 1 at 0.3 eV, the lowest energy that is looked at, so no onset is given. A clear window, in which it stays under 1 just above the plasmon, is looked for only where the plasmon lies under 5 eV.", "The absorption of a small sphere of it in water has no strong, clear peak between 0.5 and 5 eV, but rises to 66 μm² per μm³ by 5 eV. The sphere's plasmon needs ε₁ near −3.5 and a small ε₂.", "From 0.98 eV to 1.59 eV, ε₁ is negative for one polarisation and positive for another. But to count as hyperbolic it has to be larger in size than ε₂ in both, and no such range is 0.05 eV wide. Within that stretch it comes nearest at 1.40 eV, where ε is 5.8 + 37i across c and −6.8 + 28i along c."]}, "run_times": {"this_property": ["r²SCAN single point with independent-particle optics (9 atoms, 600 k-points, 153 bands, k·p interpolation between the k-points): 81 s on 4 vCPUs (AMD EPYC)."]}}